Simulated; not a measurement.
{"formula": "Sr5Ti5O13", "space_group": "P-1", "property": "altermagnetism and spin splitting", "method": {"name": "r²SCAN+U (U = 1.4 eV on Ti)", "program": "dft", "known_error": "Its classing of a given order agreed with a second analysis for all 137 antiferromagnets in our tests, so it is as sure as the calculated order and structure."}, "notes": ["The remaining notes are on the crystal's structure and ground state.", "r²SCAN+U can choose the wrong magnetic order, or give one to a crystal that really has none.", "A U can give moments to a compound with one d electron that really has none, as it does the metal SrVO₃, and VO₂, whose ions really pair."], "caution": "The crystal's structure or ground state is in some doubt; see the notes after the results.", "values": {"is_altermagnet": false, "largest_spin_moment_within_a_sphere_μB": 0.69}, "structure": {"cell": {"a": 5.581, "b": 6.809, "c": 8.735, "alpha": 76.15, "beta": 71.01, "gamma": 90.85}, "sites": [["Sr", "1a", 0, 0, 0], ["Sr", "2i", 0.2012, 0.8026, 0.6022], ["Sr", "2i", 0.4007, 0.5832, 0.1992], ["Ti", "1c", 0, 0.5, 0], ["Ti", "2i", 0.207, 0.2916, 0.6072], ["Ti", "2i", 0.3953, 0.0988, 0.1952], ["O", "1h", 0.5, 0.5, 0.5], ["O", "2i", 0.0959, 0.4356, 0.7808], ["O", "2i", 0.1243, 0.8724, 0.2913], ["O", "2i", 0.1952, 0.289, 0.0804], ["O", "2i", 0.2679, 0.2133, 0.4014], ["O", "2i", 0.3035, 0.7034, 0.9163], ["O", "2i", 0.38, 0.0973, 0.7026]], "relaxed_in": "r²SCAN+U (U = 1.4 eV on Ti)", "starting_structure": "a calculated one from the Materials Project"}, "ground_state": {"method": "r²SCAN+U", "program": "dft", "energy_above_hull_meV_per_atom": 62, "magnetic_order": "antiferromagnetic"}, "notes_on_the_results": {"notes": ["In the calculated order, spins are parallel out to 3.80 Å, and opposed in all of the Ti3–Ti3 pairs at 5.54 Å and in all at 5.58 Å. An element's sites are numbered as they come in the structure. The real crystal's pattern can be another.", "It isn't an altermagnet, since a translation takes one spin's atoms to the other's, which makes the two spins' bands the same at every k-point. None of the orders that were searched is one.", "The remaining notes are on the crystal's structure and ground state.", "The lowest calculated mixture of competing phases rests on the fitted energy of Ti, with which that metal's compounds are usually off by 0.1 eV for each of its atoms, and seldom by over 0.3. Alloys and other metal-rich compounds of Ti are left out in r²SCAN+U, and one of them might lower the mixture."]}}